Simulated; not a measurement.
{"formula": "Ba2Zn3In4Ga", "space_group": "P-4m2", "property": "plasma frequency and Fermi velocity", "method": {"name": "r²SCAN", "program": "The DFT code and BoltzTraP2 26.3.1", "known_error": "In our tests on 28 metals, its plasma frequencies missed the measured ones by 13% in the median and were mostly too high, most of all in the magnets Fe and FeSn, at 1.7 and 2.6 times the measured."}, "notes": ["BoltzTraP2 interpolated the bands from 544 irreducible k-points. The sums over the Fermi surface are at 300 K, without spin–orbit coupling. The plasma frequency is Drude's, unscreened. All electrons are taken to have one mean free path λ, which isn't calculated. Correlations that make electrons heavier are left out."], "values": {"plasma_frequency_eV": 4.62, "rms_fermi_velocity_1e5_m_per_s": 7.64, "resistivity_times_mean_free_path_1e-16_ohm_m2": 18.4, "lowest_plasma_frequency_eV": 3.38, "highest_plasma_frequency_eV": 5.13, "resistivity_times_mean_free_path_along_best_axis_1e-16_ohm_m2": 14.8, "resistivity_times_mean_free_path_along_worst_axis_1e-16_ohm_m2": 35.9}, "structure": {"cell": {"a": 4.711, "c": 11.551}, "sites": [["Ba", "2g", 0, 0.5, 0.2435], ["Zn", "1a", 0, 0, 0], ["Zn", "2g", 0, 0.5, 0.6355], ["In", "1c", 0.5, 0.5, 0.5], ["In", "1d", 0, 0, 0.5], ["In", "2g", 0, 0.5, 0.8716], ["Ga", "1b", 0.5, 0.5, 0]], "relaxed_in": "r²SCAN", "starting_structure": "a calculated one from the Alexandria database"}, "ground_state": {"method": "r²SCAN", "program": "dft", "energy_above_hull_meV_per_atom": 38, "magnetic_order": "none"}, "notes_on_the_results": {"notes": ["The plasma frequency is 5.13 eV in the ab plane and 3.38 along c, with a root mean square of 4.62. On their own k-mesh, these sums have 0.36 states per eV and atom at the Fermi level.", "The resistivity times λ is 14.8 × 10⁻¹⁶ Ω m² in the ab plane and 35.9 along c, with a harmonic mean of 18.4."]}, "run_times": {"this_property": ["r²SCAN single point with band energies (10 atoms, 196 k-points, bands at 40 k-points): 26 s on 4 vCPUs (AMD EPYC).", "r²SCAN single point with band energies, 6 runs (10 atoms, 196 k-points): from 10 s (bands at 92 k-points) to 36 s (bands at 320 k-points) on 16 vCPUs (AMD EPYC), summing to 2.5 min.", "BoltzTraP2, band interpolation and Boltzmann transport, 4 runs (10 atoms, 5 bands): from 5 s (40 irreducible k-points) to 12 s (544 irreducible k-points) on 4 vCPUs (Intel Xeon), summing to 32 s.", "Together these used 45 vCPU-minutes."]}}